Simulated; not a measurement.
{"formula": "CaAuP", "space_group": "P6_3/mmc", "property": "surface energy and work function", "of": {"face": "(1 0 -1 0)", "termination": "AuP, with 2 Ca at 1.23 Å beneath it as cut"}, "method": {"name": "r²SCAN on a slab", "program": "dft", "known_error": "In our r²SCAN tests, work functions were 0.2 eV too low on average and up to 0.7 (37 faces of 16 crystals), and five elements' mean surface energies within 21% of measurement; compounds' are untested."}, "notes": ["Those differ slightly, which adds to the error of any difference between the runs, and can by itself fail a check.", "The surface stress is rough: in our test on one face of a metal, it went from 0.8 to 1.9 N/m with the mesh and the thickness.", "The cut breaks 11.8 Au–P (2.46 Å), 11.8 Ca–Au (3.16 Å) and 11.8 Ca–P (3.16 Å) bonds per nm², for the two new faces together.", "The slab is bare and stoichiometric. A learned potential (PET-OMat) chose its cut and starting positions, from which r²SCAN relaxed it. A reconstruction may have been missed, and no other thickness was tried.", "The values leave out spin–orbit coupling."], "caution": "Some of these results are doubtful; see the notes after them.", "values": {"surface_energy_J_per_m2": 1.07, "work_function_eV": null, "tensile_surface_stress_averaged_over_directions_N_per_m": -0.9, "outer_atoms_move_out_from_slab_middle_A": {"Au": -0.67, "P": -0.04}}, "structure": {"cell": {"a": 4.263, "c": 7.927}, "sites": [["Ca", "2a", 0, 0, 0], ["Au", "2c", "1/3", "2/3", 0.25], ["P", "2d", "1/3", "2/3", 0.75]], "relaxed_in": "r²SCAN", "starting_structure": "a measured one from the Crystallography Open Database", "slab": {"atoms": 48, "thickness_A": 14.8, "surface_cell": {"a": 7.93, "b": 8.53, "gamma": 90.0}}}, "ground_state": {"method": "r²SCAN", "program": "dft", "energy_above_hull_meV_per_atom": 0, "magnetic_order": "none"}, "notes_on_the_results": {"notes": ["The crystal has next to no gap, but the slab has one of 0.33 eV, and its Fermi level is taken at the middle of that. So its levels are unreliable, and aren't given as values.", "Relaxing forms new Au–P bonds of 2.43 Å in place of severed ones, and doubles the face's cell.", "It moves Au atoms by up to 1.3 Å, so the values are of a face that has rearranged, and may no longer end as it was cut.", "Another cut of this face gives 1.18 J/m²."]}, "run_times": {"this_property": ["The learned potential PET-OMat, first guess at the structure, which DFT may not use (6 atoms): 12 s on 4 vCPUs (Intel Xeon).", "The learned potential PET-OMat, screening and relaxations of candidate slabs, 3 runs (at most 112 atoms): from 25 s (1 face) to 4.1 min (13 faces) on 16 vCPUs (Intel Xeon), summing to 5.7 min.", "r²SCAN relaxation in a fixed cell, 4 runs (cell with vacuum): from 31 s (24 atoms, 45 k-points, 5 steps) to 66 s (30 atoms, 36 k-points, 7 steps) on 16 vCPUs (AMD EPYC), summing to 3.7 min.", "r²SCAN single point, 5 runs: from 24 s (12 atoms, 936 k-points) to 64 s (48 atoms, 49 k-points, cell with vacuum) on 16 vCPUs (AMD EPYC), summing to 3.7 min.", "r²SCAN single point, 2 runs (6 atoms): 58 s (1,638 k-points) and 85 s (1,560 k-points) on 4 vCPUs (AMD EPYC).", "r²SCAN single point (24 atoms, 104 k-points, cell with vacuum): 63 s on 16 vCPUs (AMD EPYC).", "r²SCAN single point with band energies (48 atoms, 49 k-points, bands at 16 k-points, cell with vacuum): 1.7 min on 16 vCPUs (AMD EPYC).", "Together these used 4.4 vCPU-hours.", "These runs were for 4 cuts of its faces together."]}}